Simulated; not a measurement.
{"formula": "ZrOS", "space_group": "P2_13", "property": "point defect", "of": {"defect": "F on S's site"}, "method": {"name": "HSE06 supercell at one k-point, with the atoms held where r²SCAN left them after a search in PBEsol, and corrected for its size", "program": "VASP 6.6.1, with our DFT code for the band gap and the permittivities, and pydefect 0.10.1 for the correction", "known_error": "Twenty donors' levels were 0.13 eV from measured ones on average, but the eight deeper than 0.1 eV were 0.3 off and the worst 1.2."}, "notes": ["Charges from +1 to −1 were calculated, in a supercell of 48 atoms whose images lie 9.9 Å apart. There, at one mean-value k-point, away from Γ, VASP relaxed eleven defect structures with PBEsol, and then, with r²SCAN, the best at each charge that the defect held. A relaxation stops, often at its first step in the second functional, once it is predicted to gain under 4 meV more in the first or 8 meV in the second, and that gain is counted. One that runs out of steps may have up to 50 meV left. The size correction (after Kumagai and Oba) uses a static permittivity of 16.9.", "Only the nearest neighbours are listed, so longer bonds may be left out.", "The remaining notes are on the crystal's structure and ground state.", "The gap in r²SCAN is typically 20 to 30% too narrow, by our tests."], "caution": "Some of these results are doubtful; see the notes after them.", "values": {"host_band_gap_eV": 3.54, "stable_charges": [1, 0], "transition_levels": [{"charges": "+1/0", "above_valence_band_eV": 3.49, "below_conduction_band_eV": 0.05, "kind": "shallow donor"}]}, "structure": {"cell": {"a": 5.723}, "sites": [["Zr", "4a", 0.3213, 0.3213, 0.3213], ["O", "4a", 0.905, 0.905, 0.905], ["S", "4a", 0.5821, 0.5821, 0.5821]], "relaxed_in": "r²SCAN", "starting_structure": "a measured one from the Crystallography Open Database"}, "ground_state": {"method": "r²SCAN", "program": "our DFT code", "energy_above_hull_meV_per_atom": 0, "magnetic_order": "none"}, "notes_on_the_results": {"notes": ["VASP then ran HSE06 on two of the defect's structures and on the perfect cell, with the atoms held. Those are the states that were stable in r²SCAN or might become so, and the hybrid hasn't tested any other charge. The valence-band top is the perfect cell's highest level, moved by r²SCAN's step from its k-point to the true top, and the gap of 3.5 eV is HSE06's by our DFT code.", "As the Fermi level rises through the gap, the defect's charge goes from +1 to 0. (+1/0) is shallow: no deeper state of its electron was found, and a hydrogen-like model with a calculated band mass of 1 free-electron masses binds it by roughly 0.048 eV. No negative state was found to be stable in the gap.", "Counting from the valence-band top, the study from r²SCAN's energies, in the same gap, has (+1/0) shallow, about 0.048 eV from the conduction-band bottom by a hydrogen-like model.", "At a charge of +1, it has 3 Zr at 2.16 to 2.88 Å and 5 O at 2.54 to 3.12 Å, where S had 4 Zr at 2.59 to 2.74 Å and 6 O at 2.97 to 3.11 Å (of which 1 Zr is now 3.04 Å away and 1 O is now 3.38 Å away), and lies 0.5 Å off the site.", "In HSE06 some of the charge is in a band at a charge of 0, so that state is left out.", "At a charge of −1 the extra electrons spread widely from each of the search's usual starting structures that settled in PBEsol, whose conduction band lies too low. So four distorted starting structures were relaxed again at a k-point where that band lies 0.38 eV higher. None gave a settled structure with those electrons localised in the gap. A DX centre isn't ruled out.", "These further numbers aren't settled. A state at a charge of 0 isn't counted, since some of the charge is in a band. If it is counted, then by HSE06's own states, at +1 and 0, (+1/0) lies 0.20 eV below the conduction-band bottom. The energy of so spread an electron depends on the cell. At its one k-point, the perfect crystal's lowest empty level lies 0.18 eV above the conduction-band bottom, and the electron gains up to 0.17 eV by exchange with itself.", "A shallow level's depth isn't the hybrid's own, since the model takes its mass and permittivity from the study in r²SCAN. HSE06 often makes so wide a gap too narrow, by a few tenths of an eV or, in the widest, by over 2 eV, so levels may lie further from one edge or both than is given, and one just inside the true gap may be missed.", "The remaining notes are on the crystal's structure and ground state.", "An estimate puts this formula's other structure higher. It rests on a stored DFT result in our DFT code's r²SCAN+rVV10, shifted by a fit to the scale of our DFT code's r²SCAN. Only the shift depends on a structure that a learned potential relaxed."]}, "run_times": {"this_property": ["Our DFT code, r²SCAN single point (12 atoms, 54 k-points): 7 s on 4 vCPUs (AMD EPYC).", "Our DFT code, HSE06 single point with band energies (12 atoms, 54 k-points, bands at 3 k-points): 35 s on 16 vCPUs (AMD EPYC).", "Our DFT code, r²SCAN single point with band energies (12 atoms, 5×5×5 k-mesh, bands at 4 k-points): 8 s on 4 vCPUs (AMD EPYC).", "Our DFT code, r²SCAN DFPT Γ-point phonons, permittivity and Born charges with their ground state (12 atoms, 54 k-points, further k-points of its own for the field's response): 15 s on 16 vCPUs (AMD EPYC).", "pydefect, finite-size charge corrections, 18 runs: 2 to 4 s each on 4 vCPUs (Intel Xeon), summing to 41 s.", "Its runs, timed or not, include those on the perfect crystal, and the semilocal search for the defect's structures."]}}